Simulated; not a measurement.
{"formula": "Fe5Ge3O12", "space_group": "Fdd2", "property": "band gap and magnetic moments under pressure", "method": {"name": "r²SCAN+U (U = 2.5 eV on Fe), from cells of slightly less and more volume with the shape and atoms relaxed, at 0 K", "program": "dft", "known_error": "In our tests of r²SCAN on nine mostly stiff crystals without moments, the gap's dE/d ln V was on average 1.0 eV from the measured one and its dE/dP 7 meV per GPa, though a soft crystal's error per GPa can be many times that, and those tests say nothing of a magnet's slopes."}, "notes": ["The remaining notes are on the crystal's structure and ground state.", "In our tests on oxides, the gap in r²SCAN with a U missed measured ones by 0.5 eV on average, and was about as often too wide as too narrow.", "r²SCAN+U can choose the wrong magnetic order, or give one to a crystal that really has none.", "With a U, an order of the d orbitals can distort a crystal far more than it really does."], "caution": "Some of these results are doubtful; see the notes after them.", "structure": {"cell": {"a": 9.724, "b": 9.753, "c": 18.87}, "sites": [["Fe", "8a", 0, 0, 0], ["Fe", "8a", 0, 0, 0.2665], ["Fe", "8a", 0, 0, 0.5437], ["Fe", "16b", 0.0051, 0.2554, 0.146], ["Ge", "8a", 0, 0, 0.7705], ["Ge", "16b", 0.0459, 0.2018, 0.3962], ["O", "16b", 0.0776, 0.3613, 0.2266], ["O", "16b", 0.1016, 0.3656, 0.4187], ["O", "16b", 0.1093, 0.3748, 0.5754], ["O", "16b", 0.1126, 0.326, 0.0664], ["O", "16b", 0.1222, 0.1038, 0.4666], ["O", "16b", 0.1216, 0.3456, 0.8768]], "relaxed_in": "r²SCAN+U (U = 2.5 eV on Fe)", "starting_structure": "a calculated one from the Materials Project"}, "values": {"gap_slope_with_pressure_meV_per_GPa": -12.9, "gap_slope_with_log_volume_eV": 2.07, "least_direct_gap_slope_with_log_volume_eV": 2.01, "log_moment_slope_with_log_volume": 0.05, "hydrostatic_bulk_modulus_GPa": 160}, "ground_state": {"method": "r²SCAN+U", "program": "dft", "energy_above_hull_meV_per_atom": 29, "band_gap_eV": 1.06, "magnetic_order": "antiferromagnetic", "kind_of_order_is_decided_in_this_method": false}, "notes_on_the_results": {"notes": ["With 2% less and more volume (steps of 0.02 in ln V), and the shape and atoms relaxed, in the same magnetic order, the pressure changes by +3.33 and −3.09 GPa, which is a bulk modulus of 160 GPa. Each 1% of volume changes a by 0.21%, b by 0.20% and c by 0.59%.", "The r²SCAN+U gap changes by −40 meV when squeezed and by +43 meV when stretched, so dE/d ln V is 2.07 eV and dE/dP is −12.9 meV per GPa.", "The least direct gap changes by −38 meV when squeezed and by +42 meV when stretched, so its dE/d ln V is 2.01 eV and its dE/dP is −12.5 meV per GPa.", "The integral of the spin density's size, which is 1.08 μB per atom, changes by −0.10% when squeezed and by +0.10% when stretched, so d ln m/d ln V is 0.05.", "Its elastic constants didn't settle whether the structure is mechanically stable, and these results are for it with its symmetry kept.", "The remaining notes are on the crystal's structure and ground state.", "The crystal's relaxation began in space group I-42d with 40 atoms in the primitive cell, and didn't keep that symmetry.", "The magnetic order is undecided, since the lowest states are too close to rank with confidence."]}, "run_times": {"this_property": ["r²SCAN+U relaxation in a fixed cell, 6 runs (40 atoms, 96 k-points, spin-polarised): from 3.7 min (4 steps) to 18 min (5 steps) on 16 vCPUs, summing to 49 min.", "r²SCAN+U single point with band energies, 3 runs (40 atoms, 96 k-points, spin-polarised): from 3.8 min (bands at 54 k-points) to 4.8 min (bands at 39 k-points) on 16 vCPUs (Intel Xeon), summing to 13 min.", "Together these used 16 vCPU-hours."]}}